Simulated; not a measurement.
{"material": "amorphous Si₀.₆B₀.₄O₀.₇₂N₀.₇₂ on GaN", "family": "amorphous insulators on GaN and silicon carbide", "design": {"channel": "GaN", "host": "Si", "guest": "B", "share": 0.4, "nitrogen": 0.5}, "what": "one periodic stack of amorphous Si₀.₆B₀.₄O₀.₇₂N₀.₇₂ and GaN(0001), with two interfaces", "formula": "Ga120B23H18N165O44Si34", "method": "Quenched from the melt with the learned potential PET-MAD, and partly relaxed in r²SCAN with the channel's inner planes held. The barriers use this stack's line-up, HSE06 edges for the channel, and dielectric-dependent PBE0 edges for the vibrating glass. The channel is two mirrored halves, whose backs are capped with hydrogen and face each other across a gap.", "check_against_measurements": {"summary": "Barriers for holes were compared with 18 photoemission values from three groups, mostly of simple oxides on GaN. A change of insulator within one group's values was 0.63 eV off, against 1.03 eV for predicting no change, but among the metal oxides alone it was hardly better than predicting no change. Barriers for electrons failed the same check (1.6 eV off, no better than no change), and oxynitrides, the interface's own dipole and the other properties are unchecked.", "properties": {"barrier for holes": {"bar": "missed, with an error in a change of 0.63 eV, where 0.5 was allowed and predicting no change gives 1.03", "least_change_taken_as_resolved": "0.65 eV"}}, "failed": {"barrier for electrons": "an error in a change of 1.63 eV, against a bar of 0.50 and 1.60 for predicting no change"}}, "known_limit": "Against 12 measured cases on GaN and SiC, ten of this method's conduction edges were within about 0.8 eV, as often high as low. MgO's was about 3 eV too low, and that of an oxide of Al and Ti 1.5 eV too high. So a change in the barrier for electrons between insulators was no better than predicting none.", "caveats": ["By our own rule, a cell is partly crystallised if its cations' strongest Bragg peak is over half a perfect crystal's. Glassy ones have 0.15 to 0.4 of it, and some lie between.", "The hybrid's gaps of these glasses can miss those of real films by about 2 eV either way. Silica's is 9.9 eV against a measured 8.9 (Afanas'ev and Stesmans, 2000), and MgO's barriers on GaN are 2.3 eV for holes and 0.1 for electrons, against a measured 1.2 and 2.8 (Supardan and colleagues, 2019)."], "against_photoemission": "This very pair wasn't compared. In the check's SiO₂ on GaN, the barrier for holes is within 0.1 eV of the median of 2 series of measurements (whose values span 1.2 eV). In the check's Si₃N₄ on GaN, the barrier for holes is 0.53 eV above one group's measured value. Nitrogen moves the valence edge, and this design may miss by another amount.", "quench_ps": 13.8, "partly_crystallised": false, "strongest_bragg_peak_of_the_cations": 0.165, "barriers_ev": {"electrons": null, "holes": null}, "r2scan_gap_at_one_k_point_ev": 0.021, "largest_force_left_ev_angstrom": 0.081, "structure_from_learned_potential": {"lattice_angstrom": [[9.567, 5.524, 0.0], [-9.567, 5.524, 0.0], [0.0, 0.0, 47.125]], "sites_fractional": [["Ga", 0.9894, 0.4886, 0.5967], ["Ga", 0.1707, 0.8328, 0.5881], ["Ga", 0.0029, 0.9996, 0.5913], ["Ga", 0.1608, 0.3282, 0.5934], ["Ga", 0.3212, 0.6558, 0.6018], ["Ga", 0.3369, 0.1726, 0.5926], ["Ga", 0.5035, 0.5043, 0.5939], ["Ga", 0.6602, 0.8271, 0.593], ["Ga", 0.4907, 0.9912, 0.5954], ["Ga", 0.6636, 0.3336, 0.5957], ["Ga", 0.8381, 0.6768, 0.5943], ["Ga", 0.819, 0.152, 0.5986], ["N", 0.1608, 0.6592, 0.5834], ["N", 0.3329, 0.0031, 0.5801], ["N", 0.1661, 0.1656, 0.5797], ["N", 0.3312, 0.5001, 0.583], ["N", 0.4898, 0.8228, 0.5834], ["N", 0.5041, 0.3378, 0.5802], ["N", 0.6705, 0.6696, 0.5802], ["N", 0.8308, 0.9952, 0.5829], ["N", 0.6597, 0.1624, 0.5832], ["N", 0.8309, 0.5033, 0.5834], ["N", 0.0053, 0.8351, 0.5794], ["N", 0.9873, 0.3215, 0.5817], ["Ga", 0.1665, 0.6632, 0.5404], ["Ga", 0.3348, 0.002, 0.5387], ["Ga", 0.1673, 0.1675, 0.5389], ["Ga", 0.3333, 0.5009, 0.5409], ["Ga", 0.4972, 0.8309, 0.5409], ["Ga", 0.5014, 0.3345, 0.5394], ["Ga", 0.6671, 0.6667, 0.5392], ["Ga", 0.8328, 0.0006, 0.5401], ["Ga", 0.6664, 0.1666, 0.5408], ["Ga", 0.8331, 0.5002, 0.5407], ["Ga", 0.9997, 0.8332, 0.5382], ["Ga", 0.9978, 0.3312, 0.5405], ["N", 0.0, 0.5, 0.5267], ["N", 0.1667, 0.8333, 0.5267], ["N", 0.0, 0.0, 0.5267], ["N", 0.1667, 0.3333, 0.5267], ["N", 0.3333, 0.6667, 0.5267], ["N", 0.3333, 0.1667, 0.5267], ["N", 0.5, 0.5, 0.5267], ["N", 0.6667, 0.8333, 0.5267], ["N", 0.5, 0.0, 0.5267], ["N", 0.6667, 0.3333, 0.5267], ["N", 0.8333, 0.6667, 0.5267], ["N", 0.8333, 0.1667, 0.5267], ["Ga", 0.0, 0.5, 0.4852], ["Ga", 0.1667, 0.8333, 0.4852], ["Ga", 0.0, 0.0, 0.4852], ["Ga", 0.1667, 0.3333, 0.4852], ["Ga", 0.3333, 0.6667, 0.4852], ["Ga", 0.3333, 0.1667, 0.4852], ["Ga", 0.5, 0.5, 0.4852], ["Ga", 0.6667, 0.8333, 0.4852], ["Ga", 0.5, 0.0, 0.4852], ["Ga", 0.6667, 0.3333, 0.4852], ["Ga", 0.8333, 0.6667, 0.4852], ["Ga", 0.8333, 0.1667, 0.4852], ["N", 0.1667, 0.6667, 0.4716], ["N", 0.3333, 1.0, 0.4716], ["N", 0.1667, 0.1667, 0.4716], ["N", 0.3333, 0.5, 0.4716], ["N", 0.5, 0.8333, 0.4716], ["N", 0.5, 0.3333, 0.4716], ["N", 0.6667, 0.6667, 0.4716], ["N", 0.8333, 1.0, 0.4716], ["N", 0.6667, 0.1667, 0.4716], ["N", 0.8333, 0.5, 0.4716], ["N", 0.0, 0.8333, 0.4716], ["N", 1.0, 0.3333, 0.4716], ["Ga", 0.1667, 0.6667, 0.43], ["Ga", 0.3333, 1.0, 0.43], ["Ga", 0.1667, 0.1667, 0.43], ["Ga", 0.3333, 0.5, 0.43], ["Ga", 0.5, 0.8333, 0.43], ["Ga", 0.5, 0.3333, 0.43], ["Ga", 0.6667, 0.6667, 0.43], ["Ga", 0.8333, 1.0, 0.43], ["Ga", 0.6667, 0.1667, 0.43], ["Ga", 0.8333, 0.5, 0.43], ["Ga", 0.0, 0.8333, 0.43], ["Ga", 1.0, 0.3333, 0.43], ["N", 0.0, 0.5, 0.4165], ["N", 0.1667, 0.8333, 0.4165], ["N", 0.0, 0.0, 0.4165], ["N", 0.1667, 0.3333, 0.4165], ["N", 0.3333, 0.6667, 0.4165], ["N", 0.3333, 0.1667, 0.4165], ["N", 0.5, 0.5, 0.4165], ["N", 0.6667, 0.8333, 0.4165], ["N", 0.5, 0.0, 0.4165], ["N", 0.6667, 0.3333, 0.4165], ["N", 0.8333, 0.6667, 0.4165], ["N", 0.8333, 0.1667, 0.4165], ["Ga", 0.0, 0.5, 0.3749], ["Ga", 0.1667, 0.8333, 0.3749], ["Ga", 0.0, 0.0, 0.3749], ["Ga", 0.1667, 0.3333, 0.3749], ["Ga", 0.3333, 0.6667, 0.3749], ["Ga", 0.3333, 0.1667, 0.3749], ["Ga", 0.5, 0.5, 0.3749], ["Ga", 0.6667, 0.8333, 0.3749], ["Ga", 0.5, 0.0, 0.3749], ["Ga", 0.6667, 0.3333, 0.3749], ["Ga", 0.8333, 0.6667, 0.3749], ["Ga", 0.8333, 0.1667, 0.3749], ["N", 0.1667, 0.6667, 0.3614], ["N", 0.3333, 1.0, 0.3614], ["N", 0.1667, 0.1667, 0.3614], ["N", 0.3333, 0.5, 0.3614], ["N", 0.5, 0.8333, 0.3614], ["N", 0.5, 0.3333, 0.3614], ["N", 0.6667, 0.6667, 0.3614], ["N", 0.8333, 1.0, 0.3614], ["N", 0.6667, 0.1667, 0.3614], ["N", 0.8333, 0.5, 0.3614], ["N", 0.0, 0.8333, 0.3614], ["N", 1.0, 0.3333, 0.3614], ["H", 0.3333, 1.0, 0.3397], ["H", 0.1667, 0.1667, 0.3397], ["H", 0.3333, 0.5, 0.3397], ["H", 0.5, 0.8333, 0.3397], ["H", 0.6667, 0.6667, 0.3397], ["H", 0.6667, 0.1667, 0.3397], ["H", 0.8333, 0.5, 0.3397], ["H", 0.0, 0.8333, 0.3397], ["H", 1.0, 0.3333, 0.3397], ["Ga", 0.0045, 0.4989, 0.0042], ["Ga", 0.165, 0.8217, 0.9988], ["Ga", 0.9946, 0.9931, 0.9986], ["Ga", 0.1388, 0.3177, 0.998], ["Ga", 0.3411, 0.6798, 0.0007], ["Ga", 0.3185, 0.1503, 0.9986], ["Ga", 0.493, 0.4922, 0.0048], ["Ga", 0.6651, 0.8408, 0.9999], ["Ga", 0.4916, 0.9764, 0.9997], ["Ga", 0.6603, 0.3309, 0.9992], ["Ga", 0.8342, 0.6662, 0.0059], ["Ga", 0.8452, 0.1695, 0.9979], ["N", 0.1689, 0.664, 0.0147], ["N", 0.3304, 0.9908, 0.0132], ["N", 0.1589, 0.1635, 0.0129], ["N", 0.3233, 0.4952, 0.0082], ["N", 0.5046, 0.8273, 0.0186], ["N", 0.4887, 0.3223, 0.0131], ["N", 0.6631, 0.6642, 0.0113], ["N", 0.8352, 0.9999, 0.0133], ["N", 0.6644, 0.1608, 0.009], ["N", 0.8328, 0.4971, 0.0134], ["N", 0.0011, 0.8302, 0.0147], ["N", 0.9945, 0.3352, 0.0179], ["Ga", 0.1675, 0.6678, 0.0558], ["Ga", 0.3332, 0.9985, 0.0545], ["Ga", 0.1654, 0.1662, 0.0544], ["Ga", 0.3295, 0.4993, 0.0547], ["Ga", 0.5008, 0.8335, 0.0575], ["Ga", 0.498, 0.3296, 0.0554], ["Ga", 0.6662, 0.6686, 0.0558], ["Ga", 0.8344, 0.0008, 0.0546], ["Ga", 0.667, 0.1647, 0.0534], ["Ga", 0.8335, 0.4984, 0.056], ["Ga", 0.0025, 0.8354, 0.0558], ["Ga", 0.9994, 0.3329, 0.0573], ["N", 0.0, 0.5, 0.0687], ["N", 0.1667, 0.8333, 0.0687], ["N", 0.0, 0.0, 0.0687], ["N", 0.1667, 0.3333, 0.0687], ["N", 0.3333, 0.6667, 0.0687], ["N", 0.3333, 0.1667, 0.0687], ["N", 0.5, 0.5, 0.0687], ["N", 0.6667, 0.8333, 0.0687], ["N", 0.5, 0.0, 0.0687], ["N", 0.6667, 0.3333, 0.0687], ["N", 0.8333, 0.6667, 0.0687], ["N", 0.8333, 0.1667, 0.0687], ["Ga", 0.0, 0.5, 0.1102], ["Ga", 0.1667, 0.8333, 0.1102], ["Ga", 0.0, 0.0, 0.1102], ["Ga", 0.1667, 0.3333, 0.1102], ["Ga", 0.3333, 0.6667, 0.1102], ["Ga", 0.3333, 0.1667, 0.1102], ["Ga", 0.5, 0.5, 0.1102], ["Ga", 0.6667, 0.8333, 0.1102], ["Ga", 0.5, 0.0, 0.1102], ["Ga", 0.6667, 0.3333, 0.1102], ["Ga", 0.8333, 0.6667, 0.1102], ["Ga", 0.8333, 0.1667, 0.1102], ["N", 0.1667, 0.6667, 0.1238], ["N", 0.3333, 1.0, 0.1238], ["N", 0.1667, 0.1667, 0.1238], ["N", 0.3333, 0.5, 0.1238], ["N", 0.5, 0.8333, 0.1238], ["N", 0.5, 0.3333, 0.1238], ["N", 0.6667, 0.6667, 0.1238], ["N", 0.8333, 1.0, 0.1238], ["N", 0.6667, 0.1667, 0.1238], ["N", 0.8333, 0.5, 0.1238], ["N", 0.0, 0.8333, 0.1238], ["N", 1.0, 0.3333, 0.1238], ["Ga", 0.1667, 0.6667, 0.1653], ["Ga", 0.3333, 1.0, 0.1653], ["Ga", 0.1667, 0.1667, 0.1653], ["Ga", 0.3333, 0.5, 0.1653], ["Ga", 0.5, 0.8333, 0.1653], ["Ga", 0.5, 0.3333, 0.1653], ["Ga", 0.6667, 0.6667, 0.1653], ["Ga", 0.8333, 1.0, 0.1653], ["Ga", 0.6667, 0.1667, 0.1653], ["Ga", 0.8333, 0.5, 0.1653], ["Ga", 0.0, 0.8333, 0.1653], ["Ga", 1.0, 0.3333, 0.1653], ["N", 0.0, 0.5, 0.1789], ["N", 0.1667, 0.8333, 0.1789], ["N", 0.0, 0.0, 0.1789], ["N", 0.1667, 0.3333, 0.1789], ["N", 0.3333, 0.6667, 0.1789], ["N", 0.3333, 0.1667, 0.1789], ["N", 0.5, 0.5, 0.1789], ["N", 0.6667, 0.8333, 0.1789], ["N", 0.5, 0.0, 0.1789], ["N", 0.6667, 0.3333, 0.1789], ["N", 0.8333, 0.6667, 0.1789], ["N", 0.8333, 0.1667, 0.1789], ["Ga", 0.0, 0.5, 0.2204], ["Ga", 0.1667, 0.8333, 0.2204], ["Ga", 0.0, 0.0, 0.2204], ["Ga", 0.1667, 0.3333, 0.2204], ["Ga", 0.3333, 0.6667, 0.2204], ["Ga", 0.3333, 0.1667, 0.2204], ["Ga", 0.5, 0.5, 0.2204], ["Ga", 0.6667, 0.8333, 0.2204], ["Ga", 0.5, 0.0, 0.2204], ["Ga", 0.6667, 0.3333, 0.2204], ["Ga", 0.8333, 0.6667, 0.2204], ["Ga", 0.8333, 0.1667, 0.2204], ["N", 0.1667, 0.6667, 0.234], ["N", 0.3333, 1.0, 0.234], ["N", 0.1667, 0.1667, 0.234], ["N", 0.3333, 0.5, 0.234], ["N", 0.5, 0.8333, 0.234], ["N", 0.5, 0.3333, 0.234], ["N", 0.6667, 0.6667, 0.234], ["N", 0.8333, 1.0, 0.234], ["N", 0.6667, 0.1667, 0.234], ["N", 0.8333, 0.5, 0.234], ["N", 0.0, 0.8333, 0.234], ["N", 1.0, 0.3333, 0.234], ["H", 0.3333, 1.0, 0.2557], ["H", 0.1667, 0.1667, 0.2557], ["H", 0.3333, 0.5, 0.2557], ["H", 0.5, 0.8333, 0.2557], ["H", 0.6667, 0.6667, 0.2557], ["H", 0.6667, 0.1667, 0.2557], ["H", 0.8333, 0.5, 0.2557], ["H", 0.0, 0.8333, 0.2557], ["H", 1.0, 0.3333, 0.2557], ["N", 0.3432, 0.2173, 0.6314], ["Si", 0.942, 0.2449, 0.7623], ["B", 0.0294, 0.1313, 0.8034], ["N", 0.6794, 0.7806, 0.8226], ["B", 0.6778, 0.9226, 0.6508], ["O", 0.0478, 0.0106, 0.6325], ["N", 0.9934, 0.2465, 0.9676], ["O", 0.396, 0.3514, 0.7855], ["N", 0.4103, 0.5621, 0.8125], ["O", 0.7833, 0.9494, 0.8683], ["O", 0.1606, 0.9699, 0.7205], ["N", 0.3191, 0.0796, 0.7589], ["N", 0.0997, 0.7724, 0.9594], ["Si", 0.7552, 0.7044, 0.7528], ["B", 0.508, 0.8569, 0.9518], ["N", 0.1368, 0.3005, 0.6334], ["Si", 0.1526, 0.9427, 0.8805], ["O", 0.7783, 0.2772, 0.6767], ["Si", 0.6611, 0.1649, 0.6548], ["Si", 0.7517, 0.4254, 0.938], ["Si", 0.0021, 0.7025, 0.6804], ["O", 0.4673, 0.7348, 0.9331], ["Si", 0.3559, 0.9874, 0.7851], ["O", 0.5625, 0.705, 0.8813], ["O", 0.0276, 0.3197, 0.734], ["N", 0.6051, 0.3037, 0.7698], ["O", 0.8037, 0.3116, 0.9437], ["N", 0.9621, 0.0014, 0.8221], ["B", 0.222, 0.7188, 0.8816], ["O", 0.6579, 0.4148, 0.965], ["B", 0.2911, 0.0198, 0.731], ["N", 0.2609, 0.0856, 0.9615], ["N", 0.3913, 0.1238, 0.8077], ["N", 0.9945, 0.8576, 0.6762], ["N", 0.2329, 0.5822, 0.7216], ["O", 0.8606, 0.6979, 0.817], ["O", 0.8854, 0.7623, 0.6306], ["Si", 0.0681, 0.0018, 0.6991], ["Si", 0.5136, 0.5028, 0.7985], ["Si", 0.6388, 0.8191, 0.8558], ["Si", 0.724, 0.3085, 0.8415], ["B", 0.0514, 0.4949, 0.7764], ["O", 0.5579, 0.4263, 0.7246], ["Si", 0.1794, 0.1784, 0.6438], ["N", 0.2555, 0.6027, 0.6419], ["Si", 0.8592, 0.977, 0.7469], ["Si", 0.9647, 0.3465, 0.9459], ["N", 0.8176, 0.5929, 0.7444], ["N", 0.0467, 0.6753, 0.7137], ["N", 0.2484, 0.383, 0.8752], ["O", 0.5177, 0.7797, 0.7775], ["N", 0.8202, 0.2918, 0.8673], ["B", 0.0147, 0.632, 0.9504], ["Si", 0.4235, 0.2244, 0.7784], ["Si", 0.6532, 0.4551, 0.7526], ["O", 0.5208, 0.9824, 0.9376], ["N", 0.2771, 0.3526, 0.7152], ["O", 0.9712, 0.0355, 0.7204], ["O", 0.6664, 0.9013, 0.6799], ["O", 0.4206, 0.2652, 0.9162], ["O", 0.1857, 0.5128, 0.843], ["Si", 0.4115, 0.1327, 0.843], ["Si", 0.6451, 0.7646, 0.6987], ["N", 0.349, 0.8259, 0.6769], ["O", 0.661, 0.3781, 0.9093], ["Si", 0.1568, 0.4055, 0.7128], ["Si", 0.2283, 0.4608, 0.8141], ["B", 0.4677, 0.9141, 0.8587], ["N", 0.0011, 0.3307, 0.9091], ["O", 0.6383, 0.9007, 0.966], ["O", 0.1153, 0.705, 0.6581], ["N", 0.5591, 0.5247, 0.633], ["Si", 0.5155, 0.7459, 0.8107], ["O", 0.6188, 0.5022, 0.8225], ["O", 0.5082, 0.0693, 0.6675], ["O", 0.5637, 0.2652, 0.8516], ["O", 0.8546, 0.8455, 0.7739], ["N", 0.5176, 0.0164, 0.7753], ["O", 0.183, 0.242, 0.9261], ["O", 0.0462, 0.1522, 0.8729], ["Si", 0.2008, 0.2366, 0.8521], ["Si", 0.9394, 0.9938, 0.8586], ["Si", 0.1127, 0.4311, 0.6479], ["O", 0.6483, 0.7958, 0.6348], ["Si", 0.4934, 0.3532, 0.6465], ["O", 0.9596, 0.3629, 0.7852], ["N", 0.5055, 0.8357, 0.8397], ["B", 0.5347, 0.2551, 0.909], ["O", 0.5217, 0.1306, 0.9017], ["Si", 0.1108, 0.9281, 0.9491], ["O", 0.8561, 0.5576, 0.6722], ["Si", 0.8415, 0.8321, 0.8097], ["N", 0.618, 0.5767, 0.7701], ["O", 0.3887, 0.8193, 0.972], ["N", 0.4945, 0.9048, 0.8886], ["N", 0.7092, 0.0548, 0.6369], ["N", 0.9785, 0.1222, 0.7748], ["B", 0.2843, 0.2737, 0.6908], ["O", 0.0406, 0.5189, 0.9598], ["O", 0.8924, 0.5811, 0.9348], ["O", 0.0909, 0.396, 0.6817], ["N", 0.1699, 0.1485, 0.6794], ["N", 0.0349, 0.5673, 0.7534], ["Si", 0.5477, 0.9069, 0.7553], ["O", 0.6727, 0.6723, 0.6747], ["B", 0.9037, 0.3128, 0.8876], ["N", 0.4405, 0.8211, 0.7266], ["O", 0.3878, 0.9138, 0.6289], ["N", 0.1842, 0.555, 0.7905], ["B", 0.9506, 0.6102, 0.7377], ["N", 0.2806, 0.6319, 0.8866], ["Si", 0.8276, 0.4162, 0.6561], ["N", 0.1635, 0.9936, 0.9145], ["B", 0.2414, 0.7062, 0.659], ["O", 0.991, 0.8911, 0.8701], ["B", 0.3868, 0.8809, 0.7062], ["O", 0.3833, 0.9964, 0.7161], ["O", 0.9754, 0.9316, 0.9614], ["B", 0.2409, 0.5097, 0.8684], ["N", 0.2606, 0.1185, 0.8594], ["N", 0.7679, 0.1619, 0.7575], ["B", 0.5123, 0.0074, 0.9103], ["B", 0.1255, 0.618, 0.7284], ["N", 0.6512, 0.3208, 0.6386], ["N", 0.7255, 0.0176, 0.7481], ["B", 0.3826, 0.672, 0.7196], ["N", 0.9599, 0.4281, 0.6355], ["N", 0.2526, 0.8211, 0.7925], ["B", 0.9723, 0.8733, 0.6462], ["N", 0.7443, 0.8095, 0.7286], ["N", 0.4239, 0.3574, 0.6787], ["Si", 0.1219, 0.2838, 0.8999], ["Si", 0.6563, 0.1816, 0.7801], ["B", 0.7622, 0.5597, 0.824], ["O", 0.8106, 0.4749, 0.8325], ["Si", 0.2702, 0.1558, 0.9293], ["B", 0.2276, 0.6957, 0.7919], ["N", 0.1478, 0.2686, 0.8186], ["N", 0.1787, 0.8055, 0.878], ["Si", 0.4551, 0.7394, 0.8997], ["N", 0.4801, 0.6308, 0.7092], ["Si", 0.4524, 0.4631, 0.7079], ["B", 0.6264, 0.6563, 0.6473], ["O", 0.4137, 0.9918, 0.8497], ["O", 0.7066, 0.2144, 0.8133], ["B", 0.4143, 0.9386, 0.657]]}, "structure_after_r2scan": {"lattice_angstrom": [[9.567, 5.524, 0.0], [-9.567, 5.524, 0.0], [0.0, 0.0, 47.125]], "sites_fractional": [["Ga", 0.995, 0.4942, 0.5965], ["Ga", 0.1712, 0.836, 0.5946], ["Ga", 0.0053, 0.0013, 0.5914], ["Ga", 0.1634, 0.3315, 0.5934], ["Ga", 0.3243, 0.6596, 0.6013], ["Ga", 0.3398, 0.1741, 0.5928], ["Ga", 0.5065, 0.5071, 0.5942], ["Ga", 0.6633, 0.8302, 0.5933], ["Ga", 0.4918, 0.9938, 0.5949], ["Ga", 0.6675, 0.3367, 0.5955], ["Ga", 0.8419, 0.6816, 0.5945], ["Ga", 0.8221, 0.155, 0.5986], ["N", 0.1644, 0.6625, 0.5832], ["N", 0.3339, 0.0045, 0.5803], ["N", 0.1687, 0.1686, 0.5799], ["N", 0.3346, 0.5027, 0.5829], ["N", 0.4936, 0.8261, 0.5832], ["N", 0.5074, 0.3409, 0.5804], ["N", 0.6728, 0.6723, 0.5803], ["N", 0.8332, 0.998, 0.5829], ["N", 0.6627, 0.1652, 0.5832], ["N", 0.8341, 0.5067, 0.5835], ["N", 0.0069, 0.8381, 0.5794], ["N", 0.9899, 0.3246, 0.5818], ["Ga", 0.167, 0.6656, 0.5411], ["Ga", 0.333, 0.0004, 0.5395], ["Ga", 0.1675, 0.1676, 0.5391], ["Ga", 0.3337, 0.5017, 0.541], ["Ga", 0.4974, 0.831, 0.5409], ["Ga", 0.5015, 0.3346, 0.5396], ["Ga", 0.6677, 0.6672, 0.5394], ["Ga", 0.8332, 0.0007, 0.5402], ["Ga", 0.6663, 0.1665, 0.5408], ["Ga", 0.8338, 0.501, 0.5408], ["Ga", 0.0012, 0.8335, 0.5388], ["Ga", 0.998, 0.3318, 0.5406], ["N", 0.0, 0.5, 0.5267], ["N", 0.1667, 0.8333, 0.5267], ["N", 0.0, 0.0, 0.5267], ["N", 0.1667, 0.3333, 0.5267], ["N", 0.3333, 0.6667, 0.5267], ["N", 0.3333, 0.1667, 0.5267], ["N", 0.5, 0.5, 0.5267], ["N", 0.6667, 0.8333, 0.5267], ["N", 0.5, 0.0, 0.5267], ["N", 0.6667, 0.3333, 0.5267], ["N", 0.8333, 0.6667, 0.5267], ["N", 0.8333, 0.1667, 0.5267], ["Ga", 0.0, 0.5, 0.4852], ["Ga", 0.1667, 0.8333, 0.4852], ["Ga", 0.0, 0.0, 0.4852], ["Ga", 0.1667, 0.3333, 0.4852], ["Ga", 0.3333, 0.6667, 0.4852], ["Ga", 0.3333, 0.1667, 0.4852], ["Ga", 0.5, 0.5, 0.4852], ["Ga", 0.6667, 0.8333, 0.4852], ["Ga", 0.5, 0.0, 0.4852], ["Ga", 0.6667, 0.3333, 0.4852], ["Ga", 0.8333, 0.6667, 0.4852], ["Ga", 0.8333, 0.1667, 0.4852], ["N", 0.1667, 0.6667, 0.4716], ["N", 0.3333, 1.0, 0.4716], ["N", 0.1667, 0.1667, 0.4716], ["N", 0.3333, 0.5, 0.4716], ["N", 0.5, 0.8333, 0.4716], ["N", 0.5, 0.3333, 0.4716], ["N", 0.6667, 0.6667, 0.4716], ["N", 0.8333, 1.0, 0.4716], ["N", 0.6667, 0.1667, 0.4716], ["N", 0.8333, 0.5, 0.4716], ["N", 0.0, 0.8333, 0.4716], ["N", 1.0, 0.3333, 0.4716], ["Ga", 0.1667, 0.6667, 0.43], ["Ga", 0.3333, 1.0, 0.43], ["Ga", 0.1667, 0.1667, 0.43], ["Ga", 0.3333, 0.5, 0.43], ["Ga", 0.5, 0.8333, 0.43], ["Ga", 0.5, 0.3333, 0.43], ["Ga", 0.6667, 0.6667, 0.43], ["Ga", 0.8333, 1.0, 0.43], ["Ga", 0.6667, 0.1667, 0.43], ["Ga", 0.8333, 0.5, 0.43], ["Ga", 0.0, 0.8333, 0.43], ["Ga", 1.0, 0.3333, 0.43], ["N", 0.0, 0.5, 0.4165], ["N", 0.1667, 0.8333, 0.4165], ["N", 0.0, 0.0, 0.4165], ["N", 0.1667, 0.3333, 0.4165], ["N", 0.3333, 0.6667, 0.4165], ["N", 0.3333, 0.1667, 0.4165], ["N", 0.5, 0.5, 0.4165], ["N", 0.6667, 0.8333, 0.4165], ["N", 0.5, 0.0, 0.4165], ["N", 0.6667, 0.3333, 0.4165], ["N", 0.8333, 0.6667, 0.4165], ["N", 0.8333, 0.1667, 0.4165], ["Ga", 0.0, 0.5, 0.3749], ["Ga", 0.1667, 0.8333, 0.3749], ["Ga", 0.0, 0.0, 0.3749], ["Ga", 0.1667, 0.3333, 0.3749], ["Ga", 0.3333, 0.6667, 0.3749], ["Ga", 0.3333, 0.1667, 0.3749], ["Ga", 0.5, 0.5, 0.3749], ["Ga", 0.6667, 0.8333, 0.3749], ["Ga", 0.5, 0.0, 0.3749], ["Ga", 0.6667, 0.3333, 0.3749], ["Ga", 0.8333, 0.6667, 0.3749], ["Ga", 0.8333, 0.1667, 0.3749], ["N", 0.1667, 0.6667, 0.3614], ["N", 0.3333, 1.0, 0.3614], ["N", 0.1667, 0.1667, 0.3614], ["N", 0.3333, 0.5, 0.3614], ["N", 0.5, 0.8333, 0.3614], ["N", 0.5, 0.3333, 0.3614], ["N", 0.6667, 0.6667, 0.3614], ["N", 0.8333, 1.0, 0.3614], ["N", 0.6667, 0.1667, 0.3614], ["N", 0.8333, 0.5, 0.3614], ["N", 0.0, 0.8333, 0.3614], ["N", 1.0, 0.3333, 0.3614], ["H", 0.3333, 1.0, 0.3397], ["H", 0.1667, 0.1667, 0.3397], ["H", 0.3333, 0.5, 0.3397], ["H", 0.5, 0.8333, 0.3397], ["H", 0.6667, 0.6667, 0.3397], ["H", 0.6667, 0.1667, 0.3397], ["H", 0.8333, 0.5, 0.3397], ["H", 0.0, 0.8333, 0.3397], ["H", 1.0, 0.3333, 0.3397], ["Ga", 0.0072, 0.5009, 0.0042], ["Ga", 0.1662, 0.8242, 0.999], ["Ga", 0.9978, 0.9952, 0.9986], ["Ga", 0.1436, 0.3218, 0.998], ["Ga", 0.3446, 0.682, 0.0004], ["Ga", 0.324, 0.1559, 0.9986], ["Ga", 0.4939, 0.4937, 0.9973], ["Ga", 0.6673, 0.84, 0.0002], ["Ga", 0.4926, 0.9796, 0.9998], ["Ga", 0.6627, 0.334, 0.9992], ["Ga", 0.8337, 0.6667, 0.0058], ["Ga", 0.8481, 0.1714, 0.9975], ["N", 0.1713, 0.6668, 0.0144], ["N", 0.3311, 0.9926, 0.0131], ["N", 0.1615, 0.1653, 0.0128], ["N", 0.3238, 0.4976, 0.0094], ["N", 0.5072, 0.8313, 0.0184], ["N", 0.4927, 0.326, 0.0126], ["N", 0.6643, 0.6656, 0.0119], ["N", 0.8382, 0.0023, 0.0131], ["N", 0.6667, 0.1627, 0.0086], ["N", 0.8359, 0.4992, 0.0136], ["N", 0.0026, 0.8314, 0.0145], ["N", 0.9955, 0.3362, 0.0177], ["Ga", 0.1684, 0.668, 0.0557], ["Ga", 0.3334, 0.9993, 0.0545], ["Ga", 0.1659, 0.1668, 0.0542], ["Ga", 0.3308, 0.4994, 0.0535], ["Ga", 0.5008, 0.8334, 0.0574], ["Ga", 0.4979, 0.3318, 0.0544], ["Ga", 0.6644, 0.6671, 0.055], ["Ga", 0.8344, 0.0008, 0.0545], ["Ga", 0.6671, 0.1653, 0.0533], ["Ga", 0.8335, 0.4987, 0.056], ["Ga", 0.0021, 0.8352, 0.0557], ["Ga", 0.9999, 0.333, 0.0571], ["N", 0.0, 0.5, 0.0687], ["N", 0.1667, 0.8333, 0.0687], ["N", 0.0, 0.0, 0.0687], ["N", 0.1667, 0.3333, 0.0687], ["N", 0.3333, 0.6667, 0.0687], ["N", 0.3333, 0.1667, 0.0687], ["N", 0.5, 0.5, 0.0687], ["N", 0.6667, 0.8333, 0.0687], ["N", 0.5, 0.0, 0.0687], ["N", 0.6667, 0.3333, 0.0687], ["N", 0.8333, 0.6667, 0.0687], ["N", 0.8333, 0.1667, 0.0687], ["Ga", 0.0, 0.5, 0.1102], ["Ga", 0.1667, 0.8333, 0.1102], ["Ga", 0.0, 0.0, 0.1102], ["Ga", 0.1667, 0.3333, 0.1102], ["Ga", 0.3333, 0.6667, 0.1102], ["Ga", 0.3333, 0.1667, 0.1102], ["Ga", 0.5, 0.5, 0.1102], ["Ga", 0.6667, 0.8333, 0.1102], ["Ga", 0.5, 0.0, 0.1102], ["Ga", 0.6667, 0.3333, 0.1102], ["Ga", 0.8333, 0.6667, 0.1102], ["Ga", 0.8333, 0.1667, 0.1102], ["N", 0.1667, 0.6667, 0.1238], ["N", 0.3333, 1.0, 0.1238], ["N", 0.1667, 0.1667, 0.1238], ["N", 0.3333, 0.5, 0.1238], ["N", 0.5, 0.8333, 0.1238], ["N", 0.5, 0.3333, 0.1238], ["N", 0.6667, 0.6667, 0.1238], ["N", 0.8333, 1.0, 0.1238], ["N", 0.6667, 0.1667, 0.1238], ["N", 0.8333, 0.5, 0.1238], ["N", 0.0, 0.8333, 0.1238], ["N", 1.0, 0.3333, 0.1238], ["Ga", 0.1667, 0.6667, 0.1653], ["Ga", 0.3333, 1.0, 0.1653], ["Ga", 0.1667, 0.1667, 0.1653], ["Ga", 0.3333, 0.5, 0.1653], ["Ga", 0.5, 0.8333, 0.1653], ["Ga", 0.5, 0.3333, 0.1653], ["Ga", 0.6667, 0.6667, 0.1653], ["Ga", 0.8333, 1.0, 0.1653], ["Ga", 0.6667, 0.1667, 0.1653], ["Ga", 0.8333, 0.5, 0.1653], ["Ga", 0.0, 0.8333, 0.1653], ["Ga", 1.0, 0.3333, 0.1653], ["N", 0.0, 0.5, 0.1789], ["N", 0.1667, 0.8333, 0.1789], ["N", 0.0, 0.0, 0.1789], ["N", 0.1667, 0.3333, 0.1789], ["N", 0.3333, 0.6667, 0.1789], ["N", 0.3333, 0.1667, 0.1789], ["N", 0.5, 0.5, 0.1789], ["N", 0.6667, 0.8333, 0.1789], ["N", 0.5, 0.0, 0.1789], ["N", 0.6667, 0.3333, 0.1789], ["N", 0.8333, 0.6667, 0.1789], ["N", 0.8333, 0.1667, 0.1789], ["Ga", 0.0, 0.5, 0.2204], ["Ga", 0.1667, 0.8333, 0.2204], ["Ga", 0.0, 0.0, 0.2204], ["Ga", 0.1667, 0.3333, 0.2204], ["Ga", 0.3333, 0.6667, 0.2204], ["Ga", 0.3333, 0.1667, 0.2204], ["Ga", 0.5, 0.5, 0.2204], ["Ga", 0.6667, 0.8333, 0.2204], ["Ga", 0.5, 0.0, 0.2204], ["Ga", 0.6667, 0.3333, 0.2204], ["Ga", 0.8333, 0.6667, 0.2204], ["Ga", 0.8333, 0.1667, 0.2204], ["N", 0.1667, 0.6667, 0.234], ["N", 0.3333, 1.0, 0.234], ["N", 0.1667, 0.1667, 0.234], ["N", 0.3333, 0.5, 0.234], ["N", 0.5, 0.8333, 0.234], ["N", 0.5, 0.3333, 0.234], ["N", 0.6667, 0.6667, 0.234], ["N", 0.8333, 1.0, 0.234], ["N", 0.6667, 0.1667, 0.234], ["N", 0.8333, 0.5, 0.234], ["N", 0.0, 0.8333, 0.234], ["N", 1.0, 0.3333, 0.234], ["H", 0.3333, 1.0, 0.2557], ["H", 0.1667, 0.1667, 0.2557], ["H", 0.3333, 0.5, 0.2557], ["H", 0.5, 0.8333, 0.2557], ["H", 0.6667, 0.6667, 0.2557], ["H", 0.6667, 0.1667, 0.2557], ["H", 0.8333, 0.5, 0.2557], ["H", 0.0, 0.8333, 0.2557], ["H", 1.0, 0.3333, 0.2557], ["N", 0.3501, 0.2261, 0.6314], ["Si", 0.9536, 0.2562, 0.763], ["B", 0.0412, 0.1418, 0.8035], ["N", 0.6925, 0.7921, 0.8226], ["B", 0.6857, 0.9304, 0.6513], ["O", 0.0519, 0.02, 0.6327], ["N", 0.9988, 0.2525, 0.9673], ["O", 0.4092, 0.3623, 0.7851], ["N", 0.4231, 0.5721, 0.8125], ["O", 0.794, 0.9585, 0.8685], ["O", 0.1894, 0.9826, 0.7168], ["N", 0.3316, 0.0904, 0.7581], ["N", 0.1073, 0.7794, 0.9589], ["Si", 0.7677, 0.7145, 0.7528], ["B", 0.5176, 0.8598, 0.9516], ["N", 0.144, 0.3097, 0.6335], ["Si", 0.1624, 0.9522, 0.8801], ["O", 0.7872, 0.2889, 0.6772], ["Si", 0.6718, 0.1746, 0.6553], ["Si", 0.7617, 0.4333, 0.9373], ["Si", 0.0136, 0.7127, 0.6804], ["O", 0.4716, 0.7385, 0.9323], ["Si", 0.3666, 0.9961, 0.7846], ["O", 0.5706, 0.7126, 0.8807], ["O", 0.0386, 0.3301, 0.7346], ["N", 0.6158, 0.3124, 0.7697], ["O", 0.8126, 0.318, 0.9417], ["N", 0.973, 0.0123, 0.8222], ["B", 0.2304, 0.7276, 0.8809], ["O", 0.6699, 0.42, 0.9646], ["B", 0.3144, 0.0346, 0.7299], ["N", 0.2714, 0.0934, 0.961], ["N", 0.4003, 0.1318, 0.8073], ["N", 0.0047, 0.8671, 0.676], ["N", 0.244, 0.5928, 0.7214], ["O", 0.8729, 0.7074, 0.8168], ["O", 0.8872, 0.7723, 0.6309], ["Si", 0.0831, 0.0112, 0.6991], ["Si", 0.5264, 0.5136, 0.7983], ["Si", 0.6499, 0.8291, 0.8559], ["Si", 0.7349, 0.3177, 0.8417], ["B", 0.0638, 0.5056, 0.7762], ["O", 0.5688, 0.4341, 0.7246], ["Si", 0.1861, 0.1872, 0.6438], ["N", 0.2655, 0.6114, 0.6422], ["Si", 0.8731, 0.9876, 0.7477], ["Si", 0.9726, 0.3538, 0.9456], ["N", 0.8296, 0.6024, 0.7444], ["N", 0.0579, 0.6867, 0.7138], ["N", 0.2576, 0.3931, 0.8743], ["O", 0.5314, 0.7889, 0.7774], ["N", 0.8301, 0.2967, 0.8671], ["B", 0.0228, 0.6393, 0.9499], ["Si", 0.4342, 0.2338, 0.7782], ["Si", 0.6646, 0.4644, 0.7525], ["O", 0.5371, 0.9892, 0.9376], ["N", 0.2868, 0.3626, 0.7152], ["O", 0.9913, 0.0405, 0.7224], ["O", 0.6773, 0.9096, 0.6803], ["O", 0.4293, 0.2702, 0.9148], ["O", 0.1965, 0.524, 0.8421], ["Si", 0.4222, 0.1417, 0.8427], ["Si", 0.6558, 0.7728, 0.699], ["N", 0.3605, 0.8383, 0.6774], ["O", 0.6704, 0.3891, 0.9086], ["Si", 0.1664, 0.4156, 0.7131], ["Si", 0.2411, 0.4713, 0.8137], ["B", 0.4792, 0.9241, 0.8585], ["N", 0.0146, 0.3431, 0.9087], ["O", 0.6456, 0.8944, 0.9654], ["O", 0.1276, 0.714, 0.6586], ["N", 0.5667, 0.5324, 0.6333], ["Si", 0.5282, 0.7563, 0.8108], ["O", 0.6316, 0.5135, 0.8224], ["O", 0.5176, 0.0823, 0.6676], ["O", 0.5741, 0.2747, 0.8513], ["O", 0.8681, 0.8557, 0.7741], ["N", 0.529, 0.0251, 0.7755], ["O", 0.1955, 0.2528, 0.9256], ["O", 0.0574, 0.1615, 0.8729], ["Si", 0.2116, 0.2461, 0.8518], ["Si", 0.95, 0.0037, 0.8587], ["Si", 0.1219, 0.4405, 0.6483], ["O", 0.652, 0.802, 0.6351], ["Si", 0.5011, 0.3608, 0.6466], ["O", 0.9697, 0.3752, 0.7854], ["N", 0.5177, 0.8465, 0.8394], ["B", 0.5463, 0.2636, 0.9085], ["O", 0.5384, 0.1403, 0.9022], ["Si", 0.1206, 0.9369, 0.9487], ["O", 0.8669, 0.5681, 0.672], ["Si", 0.8545, 0.8422, 0.8099], ["N", 0.6306, 0.5866, 0.77], ["O", 0.3976, 0.8245, 0.9714], ["N", 0.5044, 0.9131, 0.8883], ["N", 0.7195, 0.0637, 0.6378], ["N", 0.9895, 0.1324, 0.775], ["B", 0.2923, 0.2829, 0.6908], ["O", 0.0465, 0.5248, 0.9596], ["O", 0.9023, 0.5883, 0.9337], ["O", 0.099, 0.4042, 0.6821], ["N", 0.1766, 0.1593, 0.6793], ["N", 0.0474, 0.5789, 0.7534], ["Si", 0.5608, 0.9165, 0.7554], ["O", 0.6817, 0.6804, 0.6748], ["B", 0.9153, 0.3228, 0.8874], ["N", 0.4529, 0.8283, 0.7268], ["O", 0.4009, 0.9229, 0.6294], ["N", 0.199, 0.5638, 0.7891], ["B", 0.963, 0.6212, 0.7378], ["N", 0.2892, 0.641, 0.8858], ["Si", 0.8372, 0.4261, 0.656], ["N", 0.1737, 0.0027, 0.914], ["B", 0.2542, 0.7164, 0.6595], ["O", 0.0009, 0.8999, 0.8697], ["B", 0.4043, 0.8925, 0.7065], ["O", 0.4127, 0.0132, 0.7172], ["O", 0.9867, 0.9427, 0.961], ["B", 0.2509, 0.5199, 0.8676], ["N", 0.2708, 0.1273, 0.8588], ["N", 0.7798, 0.1706, 0.7579], ["B", 0.527, 0.0158, 0.9105], ["B", 0.1373, 0.6294, 0.7284], ["N", 0.6611, 0.3294, 0.6386], ["N", 0.7385, 0.0278, 0.7482], ["B", 0.3935, 0.6798, 0.7199], ["N", 0.9689, 0.4369, 0.6356], ["N", 0.2595, 0.8287, 0.7913], ["B", 0.9781, 0.882, 0.6463], ["N", 0.7574, 0.8201, 0.7287], ["N", 0.4328, 0.3644, 0.6789], ["Si", 0.1349, 0.2959, 0.8997], ["Si", 0.6671, 0.1909, 0.7802], ["B", 0.7744, 0.5695, 0.8241], ["O", 0.8219, 0.4842, 0.8328], ["Si", 0.2808, 0.1645, 0.9291], ["B", 0.241, 0.7048, 0.7906], ["N", 0.1597, 0.2784, 0.8183], ["N", 0.1871, 0.8144, 0.8769], ["Si", 0.463, 0.7466, 0.8992], ["N", 0.491, 0.6386, 0.7094], ["Si", 0.4627, 0.4708, 0.7079], ["B", 0.6344, 0.6644, 0.6475], ["O", 0.4262, 0.0019, 0.8491], ["O", 0.7171, 0.2243, 0.8133], ["B", 0.4251, 0.9501, 0.6574]]}, "definitions": "The barrier for holes is the channel's valence edge less the insulator's, and that for electrons is the insulator's conduction edge less the channel's. By our own rule, the glass's valence edge passes over one filled level for every 20 anions, which in oxides usually puts it 0.2 to 0.7 eV under the highest, and with nitrogen can put it further. Its conduction edge passes over up to as many empty levels that are spread over fewer than ten atoms.", "notes_on_the_results": {"why_null": "Most of this design's stacks have no gap, so charge can cross their interfaces and pin the line-up. The mean barriers are left null, as are those of each stack with no gap."}, "run_times": ["r²SCAN and HSE06 on the channel's crystal (4 atoms): 11 s on 16 vCPUs (Intel Xeon).", "melt, quench and vibrations of the glass with PET-MAD, 6 runs (134 atoms): 2,565 to 3,136 s each on 4 vCPUs (AMD EPYC).", "r²SCAN relaxation of the glass in the DFT code, 6 runs (134 atoms): 119 to 272 s each on 16 vCPUs (AMD EPYC).", "levels of the glass in the DFT code, once with HSE06 and twice with dielectric-dependent PBE0, 6 runs (134 atoms): 158 to 208 s each on 16 vCPUs (AMD EPYC).", "melt and quench of the insulator on the channel with PET-MAD, 10 runs (314 atoms): 810 to 2,029 s each on 16 vCPUs (AMD EPYC, Intel Xeon).", "r²SCAN relaxation of the stack in the DFT code, 10 runs (404 atoms): 629 to 1,217 s each on 16 vCPUs (Intel Xeon)."]}